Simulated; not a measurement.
{"formula": "In6SnBi", "space_group": "P4/mmm", "property": "orbital make-up of the electronic states", "method": {"name": "r²SCAN, with Löwdin's projections of the states", "program": "our DFT code", "known_error": "In our tests on 61 crystals, our DFT code and VASP agreed within 0.05 eV on a centre and 1 point on a share nine times in ten, but another choice of orbitals often changes a share by 10 to 60% of itself, and typically moves a centre by 0.1 eV, or by 0.3 for an early metal's d and 0.7 for a metal's p."}, "notes": ["Our DFT code projects the states on free atoms' orbitals, made orthogonal by Löwdin's method, and our own script averages over energy, so counts and shares are approximate.", "A shell's centre is the mean energy of the middle 80% of its filled states, over all its element's atoms, and its marks are the means around their 10% and 90% points. Its count includes its share of the bonds, so a formally empty shell has one too.", "Energies are from the Fermi level, and states are counted down to −17 eV. A shell may have gaps between its marks, so its centre is a mean and needn't be a level. Weight in a distant band can pull a mark far out, and the centre too.", "Densities of states are of both spins, and are converged to about 5%, except beside narrow peaks and in dips. Those at the Fermi level are averaged over about 0.1 eV, so beside a steep edge they take in its tail.", "The rest of the states lies in shells that aren't named, such as most elements' outer s, or in no orbital, as between the atoms.", "These states are calculated without spin–orbit coupling, which would split Bi 6p, In 5p and Sn 5p.", "The remaining notes are on the crystal's structure and ground state.", "r²SCAN puts grey tin, the reference for Sn, about 0.1 eV per atom too far below white tin, the metal (against the real difference in Mehl et al., arXiv:2010.07168). So a metal's formation energy can be about 0.1 eV too high for each Sn atom, as our fit to measured intermetallics also finds, with a wide scatter. That changes its energy above the hull only where elemental Sn is a competing phase."], "values": {"filled_shells": {"In 5s": {"electrons_per_atom": 1.4, "centre_eV": -4.48, "lower_mark_eV": -7.9, "upper_mark_eV": -1.0}, "In 5p": {"electrons_per_atom": 1.6, "centre_eV": -3.68, "lower_mark_eV": null, "upper_mark_eV": -0.6}, "Sn 5s": {"electrons_per_atom": 1.6, "centre_eV": -6.58, "lower_mark_eV": -9.0, "upper_mark_eV": -2.2}, "Sn 5p": {"electrons_per_atom": 2.3, "centre_eV": -2.92, "lower_mark_eV": -6.9, "upper_mark_eV": -0.5}, "Bi 6s": {"electrons_per_atom": 1.8, "centre_eV": -10.69, "lower_mark_eV": -11.7, "upper_mark_eV": -4.4}, "Bi 6p": {"electrons_per_atom": 3.0, "centre_eV": -2.86, "lower_mark_eV": -6.6, "upper_mark_eV": -0.6}}, "states_at_the_fermi_level_per_eV_per_atom": 0.47, "mean_states_per_eV_per_atom_in_ranges_from_the_fermi_level": {"−1.5 to 0 eV": 0.47, "−0.3 to 0 eV": 0.45, "0 to 0.3 eV": 0.51, "0 to 1.5 eV": 0.5}, "shares_at_the_fermi_level_percent": {"In 5p": 46, "In 5s": 23, "Bi 6p": 14, "Sn 5p": 12, "Sn 5s": 2, "Bi 6s": 1, "the rest": 3}, "states_at_the_fermi_level_per_eV_per_atom_of_its_element": {"In 5s": 0.14, "In 5p": 0.29, "Sn 5s": 0.077, "Sn 5p": 0.45, "Bi 6s": 0.039, "Bi 6p": 0.52}}, "structure": {"cell": {"a": 6.412, "c": 5.356}, "sites": [["In", "2e", 0, 0.5, 0.5], ["In", "4j", 0.2478, 0.2478, 0], ["Sn", "1b", 0, 0, 0.5], ["Bi", "1d", 0.5, 0.5, 0.5]], "relaxed_in": "r²SCAN", "starting_structure": "a calculated one from the Alexandria database"}, "ground_state": {"method": "r²SCAN", "program": "our DFT code", "energy_above_hull_meV_per_atom": 90, "magnetic_order": "none"}, "notes_on_the_results": {"notes": ["Part of In 5p lies far down, among the s bands, which pull its lower mark down to −8.9 eV, so that isn't given as a value.", "Within 1.5 eV of the Fermi level the density of states, per eV and atom and averaged over about 0.1 eV, is highest (0.57) at +1.25 eV. Within 1.5 eV of the Fermi level it is lowest (0.39) at −0.35 eV.", "The remaining notes are on the crystal's structure and ground state.", "The crystal's relaxation began in space group Cmmm with 8 atoms in the primitive cell, and ended within 0.03 Å of the higher symmetry of space group P4/mmm.", "Started from a learned potential's guess instead, DFT relaxes the crystal into another form, with space group Cmmm and 27.54 Å³ per atom, which is 4 meV per atom lower."]}, "run_times": {"this_property": ["Our DFT code, r²SCAN single point with density of states (8 atoms, 252 k-points, 1,200-point k-mesh for the density of states): 23 s on 16 vCPUs (Intel Xeon)."]}}